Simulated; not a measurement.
{"step": "WCl6* + H* → WCl5* + HCl*", "face": "tetragonal WSi₂(112)", "about": "Part of a network of reactions for the thermal atomic layer deposition of WSi2 on itself. The slab was cut from the crystal at rev-vdW-DF2's lattice (a = 3.226, c = 7.858 Å), and is 8.4 Å thick, with its lowest 57% of atoms held and Si outermost. In rev-vdW-DF2 it had the lowest surface energy of 19 endings of 9 low-index faces that aren't polar, each in its smallest cell, at chemical potentials midway between those of the film's equilibria with its two neighbouring solids. In rev-vdW-DF2's tests of this slab with Cl, CO and an adatom, a finer k-mesh than the energies' moved an energy of adsorption by up to 0.005 eV (0.3%), a wider cell (where the site was the same) by 0.04 eV (2.4%), and more held layers by 0.09 eV (5.5%), where the percentages are of those energies' mean size. Its outer atoms shift off their symmetric places, in patterns that lie within 0.02 eV a cell of one another. The film is taken to be this form of the crystal, though it may grow in another, or be amorphous.", "method": "Plane-wave PAW DFT in our DFT code. rev-vdW-DF2 made the structures and vibrations, from starts that learned potentials proposed, and r²SCAN+rVV10, optB88-vdW and RPBE are single points on those structures. optB88-vdW is close kin to rev-vdW-DF2, so their agreement shows little, and RPBE has no dispersion, so it binds large fragments too weakly. A star marks what is adsorbed. Each fragment is alone in its cell on a clean face, where a film that grows is crowded and rough. Energies are electronic, with no zero-point energy unless they say so. The slab is W24Si60, with its lowest 48 atoms held, in a cell of 1.24 nm² by 27.5 Å, with a dipole correction. Its k-mesh is 2×2 shifted for structures and 3×3 for energies, which are extrapolated from a Gaussian smearing of 0.2 eV. Each energy had a search for lower electronic states. rev-vdW-DF2's also tested for a magnet, and the other methods have spin only where it found one. Wavenumbers are with the slab held still, so by the reduced mass the stretch of a bond to one of its atoms is too low, by up to about half where that atom is much the lighter. Reactants and products are each at their lowest found, and apart, from runs that aren't among those timed here. For a metal complex that any cycle doses, a whole silane, H2, O2, O3 and N2O, that is only among the forms in which it lands from the gas. Atoms count as bonded within 1.22 times the sum of their covalent radii plus 0.1 Å, and hollows of different stacking aren't told apart.", "search": "The learned potential PET-MAD began 36 scans and 80 guesses with the bonds half made, and refined the lowest, which it also tried at 24 other places. Another learned potential climbed from 32 copies of the lowest tops. DFT tried 4 of the lowest paths, and a lower one may exist. Moves between sites and conformers are taken to be faster than the step. One calculator jumped between all these structures, which is the likely cause of any warning on its trajectory's energy.", "known_errors": ["Against 15 barriers of small molecules on Ru, Rh, Ir and NiAl, derived from measurements (three are those of functionals that match molecular beams, one of them RPBE), the mean absolute error was 0.41 eV (46% of the mean size) in rev-vdW-DF2, 0.50 (55%) in r²SCAN+rVV10, 0.35 (39%) in optB88-vdW and 0.16 (18%) in RPBE. On average rev-vdW-DF2 put the 7 from the gas 0.56 eV (77%) too low, the 5 splittings on the surface 0.29 eV (31%) too low and the 3 recombinations 0.28 eV (22%) too high. In rev-vdW-DF2, 29 differences between them of over 0.2 eV (0.87 on average) were 58% off, and 86% had the right sign. So rev-vdW-DF2 missed our pass mark (0.2 eV and 25%, with differences under 50% off and 85% right in sign). RPBE met it. Trends between faces are barely tested. No measured case had a halogen, a precursor or a large ligand, or was on Mo or a silicide.", "In all 26 whole reactions that were checked against tabulated enthalpies (of metal halides, carbonyls and RuO₄), all four methods put the way from the gaseous precursor to the film too far uphill, by a mean 1.6 to 1.9 eV a molecule (47% to 57% of the mean size). Their spread doesn't show this error, and how it's shared among the steps is unknown.", "A random 162 steps were searched again on PET-MAD alone, about three times as hard and from another seed. In rev-vdW-DF2 its top was over 0.1 eV lower (about 14% of a typical barrier) in 24, and that much higher in 11. Only 10 of the lower ones were converged saddles that lead to the products, and those were at most 0.5 eV lower.", "As a test of the program alone, VASP made r²SCAN+rVV10 single points on the same structures for 1099 steps of smaller fragments without spin. Its barriers differed from our DFT code's by a mean 0.004 eV (0.6% of their mean size), and by at most 0.03."], "outcome": "On the lowest proposed path DFT couldn't converge this step's saddle, so the barrier is only an estimate, which may be too high or too low. The top is no stationary point: DFT relaxed it with its reacting coordinates held where PET-MAD's path was highest, and with springs on any other bond within the adsorbate that was about to part. ", "reaction_energy_eV": {"rev-vdW-DF2": 0.24, "r²SCAN+rVV10": 0.42, "optB88-vdW": 0.42, "RPBE": 0.74, "range": "0.50 eV, 110% of their mean size (0.18 eV without RPBE)", "signs": "agree"}, "in_rev-vdW-DF2": {"apart": {"WCl6*": "Cl to 1 Si (×2)", "H*": "H to 1 Si", "WCl5*": "W to 2 Si and 1 W; Cl to 1 Si (×4)", "HCl*": "no bond to the slab"}, "at_the_top": {"bonds_to_the_slab_Å": {"Cl5–Si(s)": [2.12], "Cl7–Si(s)": [2.26], "H8–Si(s)": [1.7], "H8–W(s)": [1.91]}, "own_bonds_Å": {"W1–Cl2": 2.26, "W1–Cl3": 2.25, "W1–Cl4": 2.28, "W1–Cl6": 2.26, "W1–Cl7": 2.54}, "bader_charge_e": -1.79, "bader_charges_e": {"W1": 1.91, "Cl2": -0.48, "Cl3": -0.44, "Cl4": -0.46, "Cl5": -0.72, "Cl6": -0.48, "Cl7": -0.66, "H8": -0.47}, "work_function_eV": {"clean": 4.63, "with_it": 5.25}, "d_band_centre_of_the_bonded_atoms_when_clean_eV": -0.31, "moment_of_the_cell_μB": 1.72, "largest_move_of_a_slab_atom_Å": 0.31, "wavenumbers_cm-1": "11 16 24 36 42 60 64 81 88 118 125 126 136 149 202 237 292 355 371 381 397 483 906 1284"}}, "notes": ["WCl6* is taken as it lands from the gas, with no full bond from its W to the slab. A form with one may be much lower, and may be the one in which it lands on another face.", "Another path has a saddle in rev-vdW-DF2, at +0.69 eV from this top."], "run_times": ["a search for a fragment's poses with the learned potential PET-MAD (91 atoms): 1,088 s on 16 vCPUs (AMD EPYC).", "a search for a step's saddles with the learned potential PET-MAD (92 atoms): 3,660 s on 16 vCPUs (AMD EPYC).", "rev-vdW-DF2 search for a saddle and its ends in our DFT code, with the learned potential PET-MAD choosing the steps (92 atoms): 10,747 s on 16 vCPUs (AMD EPYC).", "rev-vdW-DF2 relaxation of a slab in our DFT code (84 atoms): 26 s on 16 vCPUs (AMD EPYC).", "rev-vdW-DF2 single point on a slab in our DFT code, with a search for lower electronic states, 3 runs (84 to 92 atoms): 15 to 347 s each on 16 vCPUs (AMD EPYC).", "r²SCAN+rVV10 single point on a slab in our DFT code, with a search for lower electronic states, 2 runs (84 to 92 atoms): 90 to 767 s each on 16 vCPUs (AMD EPYC).", "optB88-vdW single point on a slab in our DFT code, with a search for lower electronic states, 2 runs (84 to 92 atoms): 30 to 349 s each on 16 vCPUs (AMD EPYC).", "RPBE single point on a slab in our DFT code, with a search for lower electronic states, 2 runs (84 to 92 atoms): 39 to 208 s each on 16 vCPUs (AMD EPYC, Intel Xeon).", "searches for saddles and their ends with a learned potential, and not DFT (92 atoms): 40 s on one shared H100.", "rev-vdW-DF2 force constants of an adsorbate by finite differences in our DFT code, 2 runs (92 atoms): 612 to 754 s each on 16 vCPUs (AMD EPYC)."]}